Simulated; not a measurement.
{"formula": "TiNb3S6", "space_group": "P6_322", "property": "surface energy and work function", "of": {"face": "(1 0 -1 1)", "terminations": ["S, with Nb at 0.18 Å, S at 0.38 Å, S at 0.78 Å, Nb at 0.95 Å, S at 1.15 Å, S at 1.56 Å, Nb at 1.73 Å, S at 1.95 Å and Ti at 2.13 Å beneath it as cut", "S, with Nb at 0.16 Å, S at 0.38 Å, S at 0.77 Å, Nb at 0.95 Å, S at 1.15 Å and Ti at 1.34 Å beneath it as cut"]}, "method": {"name": "r²SCAN on a slab", "program": "dft", "known_error": "In our r²SCAN tests on four faces of Fe and Ni, work functions were 0.25 to 1.0 eV too low, and Fe's mean surface energy matched measurement; other magnets' are untested."}, "notes": ["The slab was started in the crystal's magnetic order, and no other was tried at the face.", "The surface stress is rough: in our test on one face of a metal, it went from 0.8 to 1.9 N/m with the mesh and the thickness.", "The moments are sizes, for each element's outermost atoms, however deep those lie. Each is within a sphere whose radius is about 0.4 of its atom's shortest bond, so a change in that bond at the face changes the value by that alone.", "The cut breaks 12.8 Nb–S (2.48 to 2.50 Å), 10.2 Nb–Nb (3.34 to 3.35 Å) and 1.3 Ti–S (2.48 Å) bonds per nm², for the two new faces together.", "The slab's two sides differ, so its energy and stress are their means, and any pair of numbers is in the order of the terminations.", "The slab is bare and stoichiometric. A learned potential (PET-OMat) chose its cut and starting positions, from which r²SCAN relaxed it, with its middle held. A reconstruction may have been missed, and no other thickness was tried.", "The remaining notes are on the crystal's structure and ground state.", "r²SCAN can give a metal moments that are too large, or that the real one lacks, and can choose the wrong order."], "caution": "The crystal's structure or ground state is in some doubt; see the notes after the results.", "structure": {"cell": {"a": 5.794, "c": 12.528}, "sites": [["Ti", "2c", "1/3", "2/3", 0.25], ["Nb", "2a", 0, 0, 0], ["Nb", "4f", "1/3", "2/3", 0.5021], ["S", "12i", 0.0024, 0.334, 0.1255]], "relaxed_in": "r²SCAN", "starting_structure": "a calculated one from the Materials Project", "slab": {"atoms": 60, "thickness_A": 14.0, "surface_cell": {"a": 5.79, "b": 13.8, "gamma": 102.1}}}, "values": {"mean_surface_energy_J_per_m2": 1.51, "work_function_eV": [4.45, 4.22], "mean_tensile_surface_stress_averaged_over_directions_N_per_m": 1.2, "outer_atoms_move_out_from_slab_middle_A": [{"S": 0.01}, {"S": 0.02}], "moment_within_spheres_of_topmost_atoms_μB": [{"Ti": 0.05}, {"Ti": 1.0}], "their_moment_within_spheres_in_the_crystal_μB": [{"Ti": 0.78}, {"Ti": 0.78}]}, "ground_state": {"method": "r²SCAN", "program": "dft", "energy_above_hull_meV_per_atom": 0, "magnetic_order": "ferromagnetic", "kind_of_order_is_decided_in_this_method": false}, "notes_on_the_results": {"notes": ["Another cut of this face gives 1.48 J/m², as the mean of its two sides.", "The remaining notes are on the crystal's structure and ground state.", "The magnetic order is undecided, since the lowest states are too close to rank with confidence.", "The ground state's bands, in r²SCAN, touch or overlap only slightly, and that functional can close a real gap."]}, "run_times": {"this_property": ["The learned potential PET-OMat, first guess at the structure, which DFT may not use (20 atoms): 8 s on 4 vCPUs (AMD EPYC).", "The learned potential PET-OMat, screening and relaxations of candidate slabs, 4 runs: from 49 s (at most 96 atoms, 1 face) to 6.2 min (at most 160 atoms, 5 faces) on 16 vCPUs, summing to 11 min.", "r²SCAN relaxation in a fixed cell, 5 runs (spin-polarised, cell with vacuum): from 4.6 min (40 atoms, 28 k-points, 5 steps) to 16 min (60 atoms, 21 k-points, 11 steps) on 16 vCPUs (AMD EPYC), summing to 49 min.", "r²SCAN single point, 8 runs (spin-polarised): from 4.6 min (20 atoms, 650 k-points) to 15 min (60 atoms, 40 k-points, cell with vacuum) on 16 vCPUs (AMD EPYC), summing to 69 min.", "Together these used 34 vCPU-hours.", "These runs were for 5 cuts of its faces together."]}}